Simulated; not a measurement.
{"formula": "NdNbO4", "space_group": "C2/c", "property": "Bader charges", "method": {"name": "r²SCAN, with Bader's analysis of the density", "program": "our DFT code", "known_error": "In our tests on ten compounds of lanthanides with 4f in the core, our DFT code's charge on the lanthanide was 0.03 to 0.08 e higher than VASP's, and no other element's differed by more."}, "notes": ["Sites are numbered by element in the order of the structure's list, and are given only where an element's atoms differ by 0.05 e or more.", "A Bader charge is not an oxidation state: in a salt it's usually smaller, and in an alloy it also counts how the atoms share the space.", "Our own script averages the atoms' charges, and gives any maximum of the density on a bond between two like atoms of a non-metal or metalloid to those atoms.", "The remaining notes are on the crystal's structure and ground state.", "Nd is calculated as trivalent, with its 4f electrons held in the core, so their moment and levels are left out. Its PAW file is pslibrary's, regenerated with an added f projector that was set by agreement with VASP.", "The gap in r²SCAN is usually too narrow, but the 4f levels that are left out, above all Pr's and Tb's, can really lie inside a wide gap, and make the real one narrower still."], "values": {"mean_charges_e": {"Nd": 2.3, "Nb": 2.78, "O": -1.27}, "charges_of_unlike_sites_e": {"O1": -1.24, "O2": -1.3}, "mean_basin_volumes_Å3": {"Nd": 15.7, "Nb": 9.9, "O": 13.7}}, "structure": {"cell": {"a": 7.303, "b": 11.363, "c": 5.197, "beta": 131.76}, "sites": [["Nd", "4e", 0, 0.1284, 0.25], ["Nb", "4e", 0, 0.608, 0.25], ["O", "8f", 0.1527, 0.2928, 0.6598], ["O", "8f", 0.2421, 0.4665, 0.1852]], "relaxed_in": "r²SCAN", "starting_structure": "a measured one from the Crystallography Open Database"}, "ground_state": {"method": "r²SCAN", "program": "our DFT code", "energy_above_hull_meV_per_atom": 0, "magnetic_order_without_4f_moments": "none"}, "run_times": {"this_property": ["Our DFT code, r²SCAN single point with Bader charges (12 atoms, 245 k-points): 26 s on 4 vCPUs (AMD EPYC)."]}}